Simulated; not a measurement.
{"formula": "Ti6NiSn2", "space_group": "P-62m", "property": "altermagnetism and spin splitting", "method": {"name": "r²SCAN", "program": "dft", "known_error": "Its classing of a given order agreed with a second analysis for all 137 antiferromagnets in our tests, so it is as sure as the calculated order and structure."}, "notes": ["The values leave out spin–orbit coupling.", "The remaining notes are on the crystal's structure and ground state.", "r²SCAN can give a metal moments that are too large, or that the real one lacks, and can choose the wrong order."], "structure": {"cell": {"a": 7.454, "c": 3.293}, "sites": [["Ti", "3f", 0.3829, 0, 0], ["Ti", "3g", 0.7587, 0, 0.5], ["Ni", "1a", 0, 0, 0], ["Sn", "2d", "1/3", "2/3", 0.5]], "relaxed_in": "r²SCAN", "starting_structure": "a calculated one from the Alexandria database"}, "values": {"is_altermagnet": false, "largest_spin_moment_within_a_sphere_μB": 0.8}, "ground_state": {"method": "r²SCAN", "program": "dft", "energy_above_hull_meV_per_atom": 30, "magnetic_order": "antiferromagnetic"}, "notes_on_the_results": {"notes": ["In the calculated order, spins are opposed in all of the Ti1–Ti1 pairs at 3.29 Å and in 2/3 at 4.02 Å. An element's sites are numbered as they come in the structure. The real crystal's pattern can be another.", "It isn't an altermagnet, since a translation takes one spin's atoms to the other's, which makes the two spins' bands the same at every k-point. None of the orders that were searched is one."]}}